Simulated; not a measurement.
{"formula": "Sr2MgAu4Sn3", "space_group": "P-4m2", "property": "Mössbauer parameters", "of": {"nucleus": "197Au"}, "method": {"name": "r²SCAN", "program": "dft", "known_error": "Those of linear gold(I) were 11 to 38% too small, and those of square-planar gold(III) up to 1.9 mm/s off, most of all where the measured one is near zero."}, "notes": ["Spin–orbit coupling is left out, which can move the gradients at and beside Au and Sn. In our tests it moved some heavy elements' by next to nothing, and Bi's in Bi₂Se₃ by over half.", "The line was fitted to shifts from −1.47 to +2.45 mm/s, so one outside that range may be further off."], "caution": "Some of these results are doubtful; see the notes after them.", "structure": {"cell": {"a": 4.678, "c": 11.25}, "sites": [["Sr", "2g", 0, 0.5, 0.262], ["Mg", "1a", 0, 0, 0], ["Au", "1c", 0.5, 0.5, 0.5], ["Au", "1d", 0, 0, 0.5], ["Au", "2g", 0, 0.5, 0.8704], ["Sn", "1b", 0.5, 0.5, 0], ["Sn", "2g", 0, 0.5, 0.6315]], "relaxed_in": "r²SCAN", "starting_structure": "a calculated one from the Alexandria database"}, "values": {"sites": {"Au1": {"isomer_shift_mm_per_s": null, "quadrupole_splitting_mm_per_s": -0.77, "Vzz_1e21_V_per_m2": -7.25, "asymmetry": 0, "Vzz_axis": "along c"}, "Au2": {"isomer_shift_mm_per_s": null, "quadrupole_splitting_mm_per_s": -0.55, "Vzz_1e21_V_per_m2": -5.15, "asymmetry": 0, "Vzz_axis": "along c"}, "Au3": {"isomer_shift_mm_per_s": null, "quadrupole_splitting_mm_per_s": 2.06, "Vzz_1e21_V_per_m2": 18.9, "asymmetry": 0.38, "Vzz_axis": "at right angles to c"}}}, "ground_state": {"method": "r²SCAN", "program": "dft", "energy_above_hull_meV_per_atom": 21, "magnetic_order": "none"}, "notes_on_the_results": {"notes": ["The parameters are for atoms at rest. Velocities are for the γ ray of 77.3 keV. The splitting has the sign of eQVzz, for the ground level's tabulated quadrupole moment Q of +547 mb (Stone, IAEA, INDC(NDS)-0833, 2021). A site's number counts its element's sites in the structure's order.", "At Au1 the isomer shift comes out as +2.65 mm/s.", "At Au1, a coarser mesh of k-points changes the quadrupole splitting by 0.04 mm/s.", "At Au2 the isomer shift comes out as +2.59 mm/s.", "At Au3 the isomer shift comes out as +4.35 mm/s.", "By Löwdin's projections in the DFT code, Au1's d orbitals hold 9.66 electrons, and dxy + dx²−y² − (dxz + dyz)/2 − dz² is +0.02, with z along the axis of Vzz; Au2's d orbitals hold 9.66 electrons, and dxy + dx²−y² − (dxz + dyz)/2 − dz² is +0.02, with z along the axis of Vzz; Au3's d orbitals hold 9.68 electrons, and dxy + dx²−y² − (dxz + dyz)/2 − dz² is −0.03, with z along the axis of Vzz. These counts move charge from anions to cations, so they compare only between sites with like neighbours, and to about 0.03 electron. A positive imbalance makes Vzz more positive, but uneven p orbitals, which aren't counted, often outweigh it.", "The isomer shift is against a source in Pt, from the density at the nucleus by a straight line that is fitted to the measured shifts of 12 sites. It misses those by nearly a fifth of their range, so the shift isn't given as a value."]}, "run_times": {"this_property": ["r²SCAN single point with electric field gradients (10 atoms, 1,620 k-points): 96 s on 4 vCPUs (Intel Xeon).", "r²SCAN single point with electric field gradients on a coarser k-mesh as a check (10 atoms, 768 k-points): 61 s on 4 vCPUs (Intel Xeon).", "r²SCAN single point (10 atoms, 384 k-points): 54 s on 4 vCPUs (AMD EPYC).", "Together these used 14 vCPU-minutes."]}}